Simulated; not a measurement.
{"formula": "MoCo3Ni12", "space_group": "P4/mmm", "property": "magnetic ground state among collinear orders", "method": {"name": "r²SCAN", "program": "dft", "known_error": "On metals of V to Ni other than oxides and halides in our tests, it told rightly whether a magnet has a net moment or is an antiferromagnet in 82 of 96, made strong magnets' net moments 14% too large on average, and gave moments to 13 of 22 that have no magnetic order. Its competing phases and elements may have used any of our builds. Put on one zero, their energies agreed within 0.13 meV per atom in nine of ten, but about one magnetic run in fifty ended in another state."}, "notes": ["The moments are spins alone, and a site's is that within a sphere whose radius is about 0.4 of its atom's shortest bond.", "A label such as Co1 counts that element's sites, in the structure's order.", "r²SCAN puts the magnetic metals Cr, Fe and Co too low in energy beside many of their compounds, so one that has been made can seem unstable, most of all where that element is among its competing phases.", "Plain r²SCAN's moments in the antiferromagnetic metals that we tested were about right where the measured ones are large, but 1 to 2 μB too high where those are about 2 μB or less. Plain r²SCAN also gives moments, small or large, to many metals that have no magnetic order."], "caution": "Some of these results are doubtful; see the notes after them.", "values": {"magnetic_order": "antiferromagnetic", "kind_of_order_is_decided_in_this_method": false, "net_moment_μB_per_formula_unit": 0.0, "site_moments_μB": {"Co1": [2.14, -2.14], "Co2": [2.09, -2.09], "Ni2": [0.75, -0.75], "Ni3": [0.75, -0.75], "Ni4": [0.4, -0.4], "Ni5": [0.79, -0.79]}, "list_of_orders": [{"order": "the ground state's order (spins opposed in none of the Co2–Ni5 pairs at 2.45 Å, none of the Co1–Ni5 pairs at 2.46 Å and all of the Ni3–Ni3 pairs at 7.11 Å)", "energy_meV_per_magnetic_atom": -2.8}, {"order": "parallel spins", "energy_meV_per_magnetic_atom": 0}, {"order": "parallel spins with another filling of the orbitals", "energy_meV_per_magnetic_atom": 5.4}, {"order": "spins opposed in all of the Co2–Ni5 pairs at 2.45 Å, none of the Co1–Ni5 pairs at 2.46 Å and none of the Ni3–Ni3 pairs at 7.11 Å (0.4 to 0.8 μB on Ni)", "energy_meV_per_magnetic_atom": 54}]}, "structure": {"cell": {"a": 3.524, "c": 14.052}, "sites": [["Mo", "1a", 0, 0, 0], ["Co", "1b", 0, 0, 0.5], ["Co", "2g", 0, 0, 0.256], ["Ni", "1c", 0.5, 0.5, 0], ["Ni", "1d", 0.5, 0.5, 0.5], ["Ni", "2h", 0.5, 0.5, 0.2532], ["Ni", "4i", 0, 0.5, 0.1286], ["Ni", "4i", 0, 0.5, 0.3774]], "relaxed_in": "r²SCAN", "starting_structure": "a calculated one from the Alexandria database"}, "ground_state": {"method": "r²SCAN", "program": "dft", "energy_above_hull_meV_per_atom": 49}, "notes_on_the_results": {"notes": ["By their coarse meshes of k-points, the list's energies can be several meV off.", "The magnetic order is undecided, since the lowest states are too close to rank with confidence. One of them has a net moment of 12.2 μB per formula unit, and the values are for another. Spins are parallel out to 7.05 Å, and opposed in all of the Ni3–Ni3 pairs at 7.11 Å and in all of the Co2–Co2 pairs at 7.19 Å. That leaves out the Ni atoms with smaller moments.", "This is the lowest state found from 42 collinear starts. The list's distances and energies, per magnetic atom, are from rougher runs with fewer k-points, on the structure relaxed from parallel spins. With the full k-points, and relaxed only where that promised a gain, this state lies 2.3 meV per magnetic atom below parallel spins. Relaxing this order promised next to no gain, so its structure is the one to which the parallel start relaxed. The list leaves out further states, from +5.4 up. The atoms that count as magnetic here are all of the Co and 7/12 of the Ni."]}}